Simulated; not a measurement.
{"formula": "TaFe2", "space_group": "P6_3/mmc", "property": "optical response and colour of a metal", "method": {"name": "r²SCAN", "program": "dft", "known_error": "In our tests on 21 metals, its reflectance near 633 nm missed the measured one by 4 percentage points in the median, but by 19 to 28 in copper, TiN and AuAl₂, and in an earlier test by 38 in VN."}, "notes": ["The spectrum is that of independent particles, without local fields or spin–orbit coupling. The free electrons' damping isn't calculated, but taken as 0.1 eV. The transitions between bands are smeared by 0.1 eV, and their lifetimes, which would smooth peaks and dips, are left out.", "A reflectance is a flat surface's at normal incidence, and the colour is that of its mirror reflection in daylight. They and ε are means over polarisations. The film is free-standing and has that mean ε, and the sunlight is AM1.5G. The sphere is far smaller than the wavelength, and a value for a range is a mean over photon energy. The dip is the lowest clear local minimum from 390 to 750 nm, and its place is only rough.", "These are the figures of the magnetic order that is given, and can change much with that order. The plasma energy and colour can be far off if the moments are false.", "The lowest plasmon is taken as the first energy at which ε₁ rises through zero with an ε₂ under 2, or under 5 if that zero is sharp. The strongest peak of energy loss can lie far higher. Over 8 eV ε₁ often grazes zero, so the plasmon can be many eV wide, and another zero could have counted. Its energy hasn't been tested against measurement.", "The remaining notes are on the crystal's structure and ground state.", "r²SCAN can give a metal moments that are too large, or that the real one lacks, and can choose the wrong order."], "structure": {"cell": {"a": 4.863, "c": 7.908}, "sites": [["Ta", "4f", "1/3", "2/3", 0.0577], ["Fe", "2a", 0, 0, 0], ["Fe", "6h", 0.8307, 0.6614, 0.25]], "relaxed_in": "r²SCAN", "starting_structure": "a calculated one from the Materials Project"}, "values": {"unscreened_plasma_energy_of_free_electrons_eV": 2.98, "polarisation_of_plasmon_and_onset": "none, as they are those of the mean ε", "lowest_plasmon_eV": 20.92, "interband_onset_eV": null, "reflectance_percent": {"450 nm": 58, "550 nm": 62, "633 nm": 59, "650 nm": 59}, "permittivity_at_633_nm": {"ε1": 5.1, "ε2": 33}, "dip_in_reflectance": {"wavelength_nm": 700, "reflectance_percent": 57}, "interband_ε2": {"0.5 eV": 73, "0.75 eV": 52, "1 eV": 43, "1.25 eV": 34, "1.5 eV": 31, "2 eV": 33, "3 eV": 17, "5 eV": 11}, "colour_CIELAB": {"L*": 82, "a*": -3, "b*": 2, "C*": 3}, "sunlight_absorbed_by_an_opaque_piece_percent": 39, "daylight_through_a_10_nm_film_percent": 13, "width_of_hyperbolic_range_eV": 0.0, "absorption_of_a_small_sphere_in_water_um2_per_um3": {"400 to 700 nm": 11, "700 to 1350 nm": 3.9}, "mean_interband_ε2_from_800_to_2500_nm": 44}, "ground_state": {"method": "r²SCAN", "program": "dft", "energy_above_hull_meV_per_atom": 0, "magnetic_order": "ferromagnetic"}, "notes_on_the_results": {"notes": ["The mean ε₁ first rises through zero at 0.73 eV, but with an ε₂ of 54 that is too damped to count as a plasmon. The lowest zero that is sharp, or has little loss, is the plasmon at 20.92 eV.", "The mean ε₂ of the transitions between bands is already over 1 at 0.3 eV, the lowest energy that is looked at, so no onset is given. A clear window, in which it stays under 1 just above the plasmon, is looked for only where the plasmon lies under 5 eV.", "At 633 nm, depending on the polarisation, it reflects 58% across c and 61% along c, a contrast of 2 points by the unrounded values.", "The absorption of a small sphere of it in water has no strong, clear peak between 0.5 and 5 eV, but rises to 51 μm² per μm³ by 5 eV. The sphere's plasmon needs ε₁ near −3.5 and a small ε₂.", "From 0.59 eV to 1.17 eV, ε₁ is negative for one polarisation and positive for another, and that is the widest of several such stretches. But to count as hyperbolic it has to be larger in size than ε₂ in both, and no such range is 0.05 eV wide. Within that stretch it comes nearest at 0.68 eV, where ε is −6.6 + 60i across c and 5.4 + 51i along c."]}, "run_times": {"this_property": ["r²SCAN single point with independent-particle optics (12 atoms, 700 k-points, 111 empty bands, spin-polarised): 26 min on 16 vCPUs (AMD EPYC)."]}}